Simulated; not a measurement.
{"formula": "Li4P2S6", "space_group": "P-3m1", "property": "band gap under pressure", "method": {"name": "r²SCAN, from cells of slightly less and more volume with the shape and atoms relaxed, at 0 K", "program": "dft", "known_error": "In our tests of r²SCAN on nine mostly stiff crystals without moments, the gap's dE/d ln V was on average 1.0 eV from the measured one and its dE/dP 7 meV per GPa, though a soft crystal's error per GPa can be many times that."}, "notes": ["The remaining notes are on the crystal's structure and ground state.", "The gap in r²SCAN is typically 20 to 30% too narrow, by our tests."], "caution": "Some of these results are doubtful; see the notes after them.", "values": {"gap_slope_with_pressure_meV_per_GPa": -5.7, "gap_slope_with_log_volume_eV": 0.21, "least_direct_gap_slope_with_log_volume_eV": -0.06, "hydrostatic_bulk_modulus_GPa": 36.6}, "structure": {"cell": {"a": 10.54, "c": 6.609}, "sites": [["Li", "6g", 0.3332, 0, 0], ["Li", "6h", 0.3334, 0, 0.5], ["P", "2c", 0, 0, 0.1697], ["P", "2d", "1/3", "2/3", 0.3238], ["P", "2d", "1/3", "2/3", 0.6652], ["S", "6i", 0.1082, 0.8918, 0.2412], ["S", "6i", 0.2253, 0.7747, 0.739], ["S", "6i", 0.4416, 0.5584, 0.2532]], "relaxed_in": "r²SCAN", "starting_structure": "a measured one from the Crystallography Open Database"}, "ground_state": {"method": "r²SCAN", "program": "dft", "energy_above_hull_meV_per_atom": 0, "band_gap_eV": 3.06, "magnetic_order": "none"}, "notes_on_the_results": {"notes": ["With 2% less and more volume (steps of 0.02 in ln V), and the shape and atoms relaxed, the pressure changes by +0.77 and −0.69 GPa, which is a bulk modulus of 36.6 GPa. Each 1% of volume changes a by 0.25% and c by 0.49%.", "The r²SCAN gap changes by −6 meV when squeezed and by +3 meV when stretched, so dE/d ln V is 0.21 eV and dE/dP is −5.7 meV per GPa. The two sides differ, so that slope is rough.", "The least direct gap changes by 0 meV when squeezed and by −2 meV when stretched, so its dE/d ln V is −0.06 eV and its dE/dP is 1.7 meV per GPa. The two sides differ, so that slope is rough.", "A slope of under 1 eV in the volume is within the method's error, so even its sign is unsure.", "The remaining notes are on the crystal's structure and ground state.", "The crystal's relaxation began in space group P321 with 36 atoms in the primitive cell, and ended within 0.03 Å of the higher symmetry of space group P-3m1.", "Learned potentials relaxed some other structures of this formula and put them higher, and DFT didn't calculate them, so one may still be lower."]}, "run_times": {"this_property": ["r²SCAN relaxation in a fixed cell, 5 runs (36 atoms, 72 k-points): from 9 s (1 step) to 29 s (5 steps) on 16 vCPUs, summing to 91 s.", "r²SCAN single point with band energies, 3 runs (36 atoms, 18 k-points, bands at 23 k-points): 9 to 12 s each on 16 vCPUs (AMD EPYC), summing to 32 s.", "Together these used 33 vCPU-minutes."]}}